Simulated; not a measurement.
{"formula": "Sc8TiGa2", "space_group": "C2/m", "property": "altermagnetism and spin splitting", "method": {"name": "r²SCAN", "program": "dft", "known_error": "Its classing of a given order agreed with a second analysis for all 137 antiferromagnets in our tests, so it is as sure as the calculated order and structure."}, "notes": ["These values belong to the calculated collinear order, which may well not be the real one, and another order would have others.", "The remaining notes are on the crystal's structure and ground state.", "r²SCAN can give a metal moments that are too large, or that the real one lacks, and can choose the wrong order."], "values": {"is_altermagnet": false, "largest_spin_moment_within_a_sphere_μB": 1.33}, "structure": {"cell": {"a": 14.83, "b": 4.795, "c": 7.632, "beta": 117.26}, "sites": [["Sc", "4i", 0.1045, 0, 0.4591], ["Sc", "4i", 0.1828, 0, 0.9511], ["Sc", "4i", 0.3531, 0, 0.794], ["Sc", "4i", 0.4446, 0, 0.27], ["Ti", "2a", 0, 0, 0], ["Ga", "4i", 0.2792, 0, 0.3597]], "relaxed_in": "r²SCAN", "starting_structure": "a calculated one from the Alexandria database"}, "ground_state": {"method": "r²SCAN", "program": "dft", "energy_above_hull_meV_per_atom": 87, "magnetic_order": "antiferromagnetic"}, "notes_on_the_results": {"notes": ["In the calculated order, spins are parallel out to 7.63 Å, and opposed in all of the Ti–Ti pairs at 7.79 Å and in all at 8.19 Å. The real crystal's pattern can be another.", "It isn't an altermagnet, since a translation takes one spin's atoms to the other's, which makes the two spins' bands the same at every k-point. None of the orders that were searched is one."]}}